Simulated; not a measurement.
{"formula": "Co2P", "space_group": "Pnma", "property": "magnetic moments under pressure", "method": {"name": "r²SCAN, from cells of slightly less and more volume with the shape and atoms relaxed, at 0 K", "program": "dft", "known_error": "In our tests of r²SCAN on three strongly magnetic metals, the net moment's fall with pressure was within 12% of the measured one in two of them, but three times too small in YFe₂, and in 29 crystals whose d ln m/d ln V was 1 or more, another meta-GGA found no magnetic order in half, and typically differed by a factor of two in the rest."}, "notes": ["The remaining notes are on the crystal's structure and ground state.", "A real form can lie above another if it is made at high pressure or temperature. DFT can also misrank two forms, as r²SCAN puts rutile above anatase, and hcp Co above bcc.", "r²SCAN puts the magnetic metals Cr, Fe and Co too low in energy beside many of their compounds, so one that has been made can seem unstable, most of all where that element is among its competing phases.", "r²SCAN can give a metal moments that are too large, or that the real one lacks, and can choose the wrong order."], "caution": "The crystal's structure or ground state is in some doubt; see the notes after the results.", "structure": {"cell": {"a": 5.737, "b": 3.455, "c": 6.435}, "sites": [["Co", "4c", 0.0374, 0.25, 0.1673], ["Co", "4c", 0.1397, 0.25, 0.5656], ["P", "4c", 0.2597, 0.25, 0.878]], "relaxed_in": "r²SCAN", "starting_structure": "a measured one from the Crystallography Open Database"}, "values": {"log_moment_slope_with_log_volume": 2.13, "hydrostatic_bulk_modulus_GPa": 195}, "ground_state": {"method": "r²SCAN", "program": "dft", "energy_above_hull_meV_per_atom": 50, "magnetic_order": "antiferromagnetic"}, "notes_on_the_results": {"notes": ["With 2% less and more volume (steps of 0.02 in ln V), and the shape and atoms relaxed, in the same magnetic order, the pressure changes by +4.08 and −3.70 GPa, which is a bulk modulus of 195 GPa. Each 1% of volume changes a by 0.62%, b by 0.26% and c by 0.12%.", "The integral of the spin density's size, which is 0.54 μB per atom, changes by −4.33% when squeezed and by +4.18% when stretched, so d ln m/d ln V is 2.13.", "The remaining notes are on the crystal's structure and ground state.", "The crystal lies 50 meV per atom above another structure of this formula, one built by analogy with a form of Rh₂P, in space group Fm-3m.", "In its magnetic order, a distortion shifts atoms by up to 0.01 Å, which is averaged out in the structure that is given."]}, "run_times": {"this_property": ["r²SCAN relaxation in a fixed cell, 7 runs (24 atoms, 350 k-points, spin-polarised): from 2.1 min (3 steps) to 4.0 min (5 steps) on 16 vCPUs (AMD EPYC), summing to 20 min."]}}